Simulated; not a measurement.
{"formula": "Sr3Al2Sn3", "space_group": "Cmcm", "property": "plasma frequency and Fermi velocity", "method": {"name": "r²SCAN", "program": "The DFT code and BoltzTraP2 26.3.1", "known_error": "In our tests on 28 metals, its plasma frequencies missed the measured ones by 13% in the median and were mostly too high, most of all in the magnets Fe and FeSn, at 1.7 and 2.6 times the measured."}, "notes": ["BoltzTraP2 interpolated the bands from 574 irreducible k-points. The sums over the Fermi surface are at 300 K, without spin–orbit coupling. The plasma frequency is Drude's, unscreened. All electrons are taken to have one mean free path λ, which isn't calculated. Correlations that make electrons heavier are left out."], "caution": "Some of these results are doubtful; see the notes after them.", "structure": {"cell": {"a": 4.772, "b": 12.452, "c": 16.004}, "sites": [["Sr", "4c", 0, 0.1559, 0.25], ["Sr", "8f", 0, 0.4316, 0.1074], ["Al", "8f", 0, 0.2629, 0.5996], ["Sn", "4c", 0, 0.8583, 0.25], ["Sn", "8f", 0, 0.1379, 0.0472]], "relaxed_in": "r²SCAN", "starting_structure": "a calculated one from the Alexandria database"}, "values": {"plasma_frequency_eV": 1.41, "rms_fermi_velocity_1e5_m_per_s": 3.42, "resistivity_times_mean_free_path_1e-16_ohm_m2": 90.4, "lowest_plasma_frequency_eV": 1.02, "highest_plasma_frequency_eV": 1.69, "resistivity_times_mean_free_path_along_best_axis_1e-16_ohm_m2": 64.0, "resistivity_times_mean_free_path_along_worst_axis_1e-16_ohm_m2": 157}, "ground_state": {"method": "r²SCAN", "program": "dft", "energy_above_hull_meV_per_atom": 43, "magnetic_order": "none"}, "notes_on_the_results": {"notes": ["The plasma frequency is 1.69 eV along a, 1.44 along c and 1.02 along b, with a root mean square of 1.41. On their own k-mesh, these sums have 0.19 states per eV and atom at the Fermi level.", "The resistivity times λ is 64.0 × 10⁻¹⁶ Ω m² along a, 89.4 along c and 157 along b, with a harmonic mean of 90.4.", "In this method it has few carriers, whose number rests on a slight overlap of the bands, so these figures are only rough."]}, "run_times": {"this_property": ["r²SCAN single point with band energies, 7 runs (16 atoms, 120 k-points): from 13 s (bands at 42 k-points) to 99 s (bands at 574 k-points) on 16 vCPUs (AMD EPYC), summing to 4.0 min.", "BoltzTraP2, band interpolation and Boltzmann transport, 4 runs (16 atoms, 8 bands): from 2 s (42 irreducible k-points) to 3 s (574 irreducible k-points) on 4 vCPUs (Intel Xeon), summing to 11 s.", "Together these used 64 vCPU-minutes."]}}